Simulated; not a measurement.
{"formula": "CsGdCdTe3", "space_group": "Cmcm", "property": "lattice thermal conductivity", "of": {"temperature_K": 300}, "method": {"name": "the phonons' Boltzmann equation with three-phonon, four-phonon and isotope scattering but none by spins, and wave-like tunnelling between branches, on forces from r²SCAN+rVV10", "program": "The DFT code, phono3py 4.13 and FourPhonon 1.3, with our own scripts for the force constants", "known_error": "In our test of r²SCAN near 300 K on 44 crystals that are bonded in three dimensions, it lay typically 13% above single crystals' measured values and 50% above polycrystals', and one in ten was off by a factor of 2. None of those was a metal or a magnet, or held hydrogen."}, "notes": ["The conductivity is a mean over directions, for the perfect lattice as it is at 0 K, whether or not that survives to this temperature.", "The force constants were fitted to the forces in 58 randomly displaced supercells, with Born charges found by perturbation theory with PBEsol, on the crystal as relaxed in that.", "The strongest bonds set the cubic forces' share, which says little of a loosely held atom.", "The carriers' medians are weighted by the heat that each mode carries, and that of the free path needn't be the product of the other two. These medians follow whichever modes still carry the heat, so more scattering can raise them.", "The carriers' speed along a direction is only its part that way, and the figures that name no direction are of the mean.", "Branches are counted from the lowest at each wavevector.", "The phonons' mesh has 750 wavevectors, and a listed mode's share of the heat is that of all its equivalent wavevectors together. The modes nearest Γ also stand for the longer waves that the mesh misses, so their shares, and those of the lowest frequencies, depend on the mesh.", "Tunnelling between branches is in the conductivity, and is left out of the shares of the heat and of the medians.", "An element's sites are numbered in the order in which the structure lists them.", "The heat capacity and the diffusivity too are the vibrations' alone.", "Wavevectors q are in the reciprocal axes of the conventional cell.", "The values leave out spin–orbit coupling.", "The remaining notes are on the crystal's structure and ground state.", "The gap in r²SCAN+rVV10 is typically 20 to 30% too narrow, by our tests.", "With spin–orbit coupling a gap in r²SCAN+rVV10 is usually too narrow, so it needn't be nearer the real one than the gap without.", "r²SCAN+rVV10 can choose the wrong magnetic order, or give one to a crystal that really has none."], "caution": "The crystal's structure or ground state is in some doubt; see the notes after the results.", "values": {"conductivity_W_per_m_K": 1.0, "conductivity_by_axis_W_per_m_K": {"a": 1.5, "b": 0.45, "c": 1.0}, "isotopically_pure_conductivity_W_per_m_K": 1.0, "conductivity_in_100_nm_grains_W_per_m_K": 0.81, "conductivity_by_axis_within_one_100_nm_grain_W_per_m_K": {"a": 1.2, "b": 0.36, "c": 0.87}, "frequency_below_which_heat_is_carried_in_100_nm_grains_cm-1": {"50%": 33, "90%": 80}, "percent_of_heat_by_the_lowest_three_branches_in_100_nm_grains": 49, "lattice_thermal_diffusivity_mm2_per_s": 0.92, "isochoric_heat_capacity_MJ_per_m3_K": 1.09, "heat_carriers": {"median_free_path_nm": 15, "median_speed_km_per_s": 1.3, "median_lifetime_ps": 12, "percent_of_heat_capacity_that_carries_half_the_heat": 2.4}, "heat_carriers_along_the_best_direction": {"median_speed_km_per_s": 1.1, "median_lifetime_ps": 12, "percent_of_heat_capacity_that_carries_half_the_heat": 1.6}, "heat_carriers_along_the_worst_direction": {"median_speed_km_per_s": 0.72, "median_lifetime_ps": 15, "percent_of_heat_capacity_that_carries_half_the_heat": 0.65}, "frequency_below_which_heat_is_carried_cm-1": {"50%": 30, "90%": 76}, "percent_of_heat_by_frequency_cm-1": {"0 to 20": 26, "20 to 40": 41, "40 to 60": 17, "60 to 80": 8, "80 to 100": 2, "100 to 120": 2, "over 120": 4}, "percent_of_heat_by_branch": {"1": 17, "2": 17, "3": 21, "4": 9, "5": 8, "6": 2, "7 to 36": 26}, "modes_that_carry_the_most_heat": [{"branch": 3, "at": "q = (1/15, 0, 0)", "equivalent_wavevectors": 2, "frequency_cm-1": 14, "speed_km_per_s": 2.8, "lifetime_ps": 85, "percent_of_heat": 3.4}, {"branch": 3, "at": "q = (1/15, 1/5, 1/5)", "equivalent_wavevectors": 8, "frequency_cm-1": 23, "speed_km_per_s": 2.5, "lifetime_ps": 16, "percent_of_heat": 1.5}, {"branch": 3, "at": "q = (0, 0, 1/5)", "equivalent_wavevectors": 2, "frequency_cm-1": 18, "speed_km_per_s": 2.8, "lifetime_ps": 32, "percent_of_heat": 1.5}, {"branch": 2, "at": "q = (1/15, 0, 1/5)", "equivalent_wavevectors": 4, "frequency_cm-1": 14, "speed_km_per_s": 1.8, "lifetime_ps": 50, "percent_of_heat": 1.4}, {"branch": 3, "at": "q = (1/15, 0, 1/5)", "equivalent_wavevectors": 4, "frequency_cm-1": 21, "speed_km_per_s": 2.6, "lifetime_ps": 23, "percent_of_heat": 1.4}, {"branch": 4, "at": "q = (2/15, 1/5, 1/5)", "equivalent_wavevectors": 8, "frequency_cm-1": 33, "speed_km_per_s": 2.3, "lifetime_ps": 19, "percent_of_heat": 1.3}, {"branch": 3, "at": "q = (0, 1/5, 1/5)", "equivalent_wavevectors": 4, "frequency_cm-1": 19, "speed_km_per_s": 2.6, "lifetime_ps": 20, "percent_of_heat": 1.3}, {"branch": 3, "at": "q = (1/15, 1/5, 0)", "equivalent_wavevectors": 4, "frequency_cm-1": 17, "speed_km_per_s": 2.6, "lifetime_ps": 22, "percent_of_heat": 1.3}], "heat_capacity_weighted_anharmonic_linewidth_percent_of_frequency": 2.2, "cubic_forces_at_classical_thermal_displacements_percent_of_harmonic": 23, "four_phonon_percent_of_heat_carrying_phonons_scattering": 12, "tunnelling_percent_of_conductivity": 7}, "structure": {"cell": {"a": 4.526, "b": 16.703, "c": 11.843}, "sites": [["Cs", "4c", 0, 0.2519, 0.25], ["Gd", "4a", 0, 0, 0], ["Cd", "4c", 0, 0.5407, 0.25], ["Te", "4c", 0, 0.9356, 0.25], ["Te", "8f", 0, 0.3743, 0.5471]], "relaxed_in": "r²SCAN+rVV10", "starting_structure": "a measured one from the Crystallography Open Database"}, "ground_state": {"method": "r²SCAN+rVV10", "program": "dft", "energy_above_hull_meV_per_atom": 0, "magnetic_order": "antiferromagnetic"}, "notes_on_the_results": {"notes": ["The forces are those of the antiferromagnetic state that was calculated, at 0 K. Its spins then have less symmetry than the crystal, so the fit averages the force constants over their domains, and misses the harmonic forces by 0.7%. Heat that the spins carry is left out, and so is their scattering of phonons. That scattering would lower the lattice's part, above all where the spins are disordered. In our test at 300 K, MnF₂, MnO and MnTe, and NiO and Fe₂O₃ with a U, came out at 0.7 to 1.4 times their measured conductivities, but Cr₂O₃ at 3.4 times.", "The conductivity would be 14% higher without four-phonon scattering, and 1% lower in the relaxation-time approximation.", "Our own correction for the longest sound waves, which phono3py's mesh samples poorly, gives 8% of the conductivity.", "The grains' walls are taken to scatter every phonon. The conductivity in grains includes 0.07 W/(m K) of tunnelling, which was calculated again with the walls' scattering added to the modes' widths. The values by axis within one grain include tunnelling.", "Tunnelling isn't calculated again for the mean values without four-phonon scattering and with one isotope of each element, but is held at 0.07 W/(m K).", "By the fitted force constants, the lowest optical mode at Γ is 28 cm⁻¹, with 43% of its kinetic energy on Te (32% on Te2 and 11% on Te1), 29% on Gd and 27% on Cs; and the lowest mode of the waves that double the cell, at q = (0, 0, 1/2), is 17 cm⁻¹, moving the atoms mostly along b, with 49% of its kinetic energy on Te (34% on Te2 and 15% on Te1), 20% on Gd, 19% on Cs and 11% on Cd. Under 40 cm⁻¹ the fit can be off by tens of cm⁻¹, and can hide a weak instability. A mode can be low because its atoms are heavy, so these shares needn't show which atom is held most loosely.", "A separate calculation of its harmonic spectrum, by frozen waves, found no imaginary mode at its own wavevectors.", "The remaining notes are on the crystal's structure and ground state.", "The ground state's band edges weren't searched for again with spin–orbit coupling, so its gap with that may be too wide."]}, "run_times": {"this_property": ["Drawing of randomly displaced supercells: 2 s on 4 vCPUs (AMD EPYC).", "r²SCAN+rVV10 single point, 62 runs (spin-polarised): from 62 s (72 atoms, 4 k-points) to 4.5 min (120 atoms, 2×2×2 k-mesh) on 16 vCPUs (AMD EPYC), summing to 1.8 h.", "PBEsol single point (24 atoms, 12 k-points, spin-polarised): 25 s on 4 vCPUs (AMD EPYC).", "PBEsol single point (24 atoms, 64 k-points, spin-polarised): 36 s on 16 vCPUs (AMD EPYC).", "PBEsol relaxation, 2 runs (24 atoms, spin-polarised): 32 s (48 k-points, 2 steps) and 42 s (24 k-points, 7 steps) on 16 vCPUs (AMD EPYC).", "PBEsol single point with band energies, 2 runs (24 atoms, 48 k-points, spin-polarised): 72 s (bands at 29 k-points) and 84 s (bands at 69 k-points) on 16 vCPUs (AMD EPYC).", "PBEsol DFPT permittivity and Born charges with their ground state (24 atoms, 36 k-points, further k-points of its own for the field's response, spin-polarised): 6.5 min on 16 vCPUs (AMD EPYC).", "phono3py and FourPhonon, phonon Boltzmann transport with three-phonon scattering and randomly sampled four-phonon processes, after a fit of force constants to given forces (12 atoms, 750 three-phonon q-points): 6.1 min on 16 vCPUs (Intel Xeon).", "Together these used 34 vCPU-hours."]}}